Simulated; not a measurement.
{"formula": "ThGe2", "space_group": "Cmcm", "property": "optical response and colour of a metal", "method": {"name": "r²SCAN", "program": "dft", "known_error": "In our tests on 21 metals, its reflectance near 633 nm missed the measured one by 4 percentage points in the median, but by 19 to 28 in copper, TiN and AuAl₂, and in an earlier test by 38 in VN."}, "notes": ["The spectrum is that of independent particles, without local fields or spin–orbit coupling. The free electrons' damping isn't calculated, but taken as 0.1 eV. The transitions between bands are smeared by 0.1 eV, and their lifetimes, which would smooth peaks and dips, are left out.", "A reflectance is a flat surface's at normal incidence, and the colour is that of its mirror reflection in daylight. They and ε are means over polarisations. The film is free-standing and has that mean ε, and the sunlight is AM1.5G. The sphere is far smaller than the wavelength, and a value for a range is a mean over photon energy. The dip is the lowest clear local minimum from 390 to 750 nm, and its place is only rough.", "The lowest plasmon is taken as the first energy at which ε₁ rises through zero with an ε₂ under 2, or under 5 if that zero is sharp. The strongest peak of energy loss can lie far higher. Over 8 eV ε₁ often grazes zero, so the plasmon can be many eV wide, and another zero could have counted. Its energy hasn't been tested against measurement.", "The remaining notes are on the crystal's structure and ground state.", "A real form can lie above another if it is made at high pressure or temperature. DFT can also misrank two forms, as r²SCAN puts rutile above anatase, and hcp Co above bcc."], "structure": {"cell": {"a": 4.144, "b": 17.15, "c": 3.982}, "sites": [["Th", "4c", 0, 0.1096, 0.25], ["Ge", "4c", 0, 0.4538, 0.25], ["Ge", "4c", 0, 0.7489, 0.25]], "relaxed_in": "r²SCAN", "starting_structure": "a calculated one from the Materials Project"}, "values": {"unscreened_plasma_energy_of_free_electrons_eV": 3.41, "least_unscreened_plasma_energy_over_polarisations_eV": 2.0, "polarisation_of_plasmon_and_onset": "along c", "lowest_plasmon_eV": 15.36, "interband_onset_eV": null, "reflectance_percent": {"450 nm": 51, "550 nm": 52, "633 nm": 52, "650 nm": 52}, "permittivity_at_633_nm": {"ε1": 2.5, "ε2": 19}, "dip_in_reflectance": {"wavelength_nm": 400, "reflectance_percent": 47}, "interband_ε2": {"0.5 eV": 65, "0.75 eV": 57, "1 eV": 35, "1.25 eV": 30, "1.5 eV": 22, "2 eV": 19, "3 eV": 15, "5 eV": 10}, "colour_CIELAB": {"L*": 77, "a*": 0, "b*": 1, "C*": 1}, "sunlight_absorbed_by_an_opaque_piece_percent": 43, "daylight_through_a_10_nm_film_percent": 25, "width_of_hyperbolic_range_eV": 0.0, "absorption_of_a_small_sphere_in_water_um2_per_um3": {"400 to 700 nm": 14, "700 to 1350 nm": 4.8}, "mean_interband_ε2_from_800_to_2500_nm": 40}, "ground_state": {"method": "r²SCAN", "program": "dft", "energy_above_hull_meV_per_atom": 23, "magnetic_order": "none"}, "notes_on_the_results": {"notes": ["The free electrons' plasma energy is 3.41 eV (3.7 along a, 2.0 along b and 4.1 along c). The plasmon is given for light polarised along c, where the crystal conducts best. That polarisation's ε₁ first rises through zero at 2.50 eV, but with an ε₂ of 16 that is too damped to count as a plasmon. The lowest zero that is sharp, or has little loss, is the plasmon at 15.36 eV.", "For light polarised along c, the ε₂ of the transitions between bands is already over 1 at 0.3 eV, the lowest energy that is looked at, so no onset is given. A clear window, in which it stays under 1 just above the plasmon, is looked for only where the plasmon lies under 5 eV.", "At 633 nm, by axis, ε is −1.6 + 20i along a, 10 + 18i along b and −0.82 + 20i along c. Depending on the polarisation, it reflects 55% along a, 46% along b and 54% along c, a contrast of 9 points.", "The absorption of a small sphere of it in water has no strong, clear peak between 0.5 and 5 eV, but rises to 54 μm² per μm³ by 5 eV. The sphere's plasmon needs ε₁ near −3.5 and a small ε₂.", "From 0.3 eV, the lowest energy that is looked at, to 3.06 eV, ε₁ is negative for one polarisation and positive for another, and that is the widest of several such stretches. But to count as hyperbolic it has to be larger in size than ε₂ in both, and no such range is 0.05 eV wide. Within that stretch it comes nearest at 1.56 eV, where ε is −6.9 + 19i along a, 9.9 + 19i along b and −12 + 23i along c.", "The remaining notes are on the crystal's structure and ground state.", "The crystal lies 23 meV per atom above another structure of this formula, one from the Materials Project in space group Cmmm."]}, "run_times": {"this_property": ["r²SCAN single point with independent-particle optics (6 atoms, 432 k-points, 64 empty bands): 30 min on 4 vCPUs (AMD EPYC)."]}}